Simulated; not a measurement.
{"series": "Ions by the loss of X from Al(C2H4)X3, in the gas", "what_changes": "the ligand X", "about": "These values are gathered from the members' own records, and the series may have further members that aren't given here. A pair of members is compared in the methods that have both. The methods disagree on it if two put it in opposite orders, each by more than any stated margin, and it's otherwise too close to tell if one is within that margin. Signs are counted likewise. A percentage is null where the mean size is within the margin. Agreement between methods doesn't show that they're right.", "quantities": [{"quantity": "the threshold at 0 K of dissociative attachment, with the electron on what is lost, in eV", "methods_and_checks": ["A threshold is the least energy that an electron has to bring for the parts at rest, with no barrier or resonance calculated, and a negative one means that the step gives out energy. Single points in PySCF, in a triple-zeta basis with diffuse functions (quadruple zeta for CCSD(T)), on ωB97X-D3(BJ) structures, with a shared spin–orbit shift and, unless the value is vertical, zero-point energy. A member may never have been made. Each ion has the lowest form that any start reached. Other isomers weren't searched for, and may lie lower. Thresholds of attachment aren't checked against measurements."], "members": [{"member": "e⁻ + AlH3(C2H4) → AlH2(C2H4) + H⁻ (X = H)", "ωB97M-V": 2.1, "PBE0-D3(BJ)": 2.02, "r²SCAN-D4": 1.93, "B2GP-PLYP-D3(BJ)": 2.29, "CCSD(T)": 2.18}, {"member": "e⁻ + AlMe3(C2H4) → AlMe2(C2H4) + CH3⁻ (X = Me)", "ωB97M-V": 2.68, "PBE0-D3(BJ)": 2.55, "r²SCAN-D4": 2.45, "B2GP-PLYP-D3(BJ)": 2.69, "CCSD(T)": 2.69}, {"member": "e⁻ + AlF3(C2H4) → AlF2(C2H4) + F⁻ (X = F)", "ωB97M-V": 2.91, "PBE0-D3(BJ)": 2.7, "r²SCAN-D4": 2.77, "B2GP-PLYP-D3(BJ)": 2.89, "CCSD(T)": 3.02}, {"member": "e⁻ + AlCl3(C2H4) → AlCl2(C2H4) + Cl⁻ (X = Cl)", "ωB97M-V": 0.88, "PBE0-D3(BJ)": 0.72, "r²SCAN-D4": 0.69, "B2GP-PLYP-D3(BJ)": 0.9, "CCSD(T)": 0.96}, {"member": "e⁻ + AlBr3(C2H4) → AlBr2(C2H4) + Br⁻ (X = Br)", "ωB97M-V": 0.42, "PBE0-D3(BJ)": 0.28, "r²SCAN-D4": 0.21, "B2GP-PLYP-D3(BJ)": 0.45, "CCSD(T)": 0.46}], "agreement": {"margin": 0.05, "all methods": {"on_each_member's_sign": {"agree": 5, "disagree": 0}, "on_each_pair's_order": {"agree": 10, "disagree": 0}}, "PBE0-D3(BJ) against ωB97M-V": {"on_each_member's_sign": {"agree": 5, "disagree": 0}, "on_each_pair's_order": {"agree": 10, "disagree": 0}, "mean_difference": -0.144, "mean_absolute_difference_as_percent_of_the_mean_size": 8.0, "mean_absolute_difference_in_changes_between_members_as_percent_of_their_mean_size": 4.3}, "r²SCAN-D4 against ωB97M-V": {"on_each_member's_sign": {"agree": 5, "disagree": 0}, "on_each_pair's_order": {"agree": 10, "disagree": 0}, "mean_difference": -0.188, "mean_absolute_difference_as_percent_of_the_mean_size": 10.5, "mean_absolute_difference_in_changes_between_members_as_percent_of_their_mean_size": 3.2}, "B2GP-PLYP-D3(BJ) against ωB97M-V": {"on_each_member's_sign": {"agree": 5, "disagree": 0}, "on_each_pair's_order": {"agree": 10, "disagree": 0}, "mean_difference": 0.046, "mean_absolute_difference_as_percent_of_the_mean_size": 3.0, "mean_absolute_difference_in_changes_between_members_as_percent_of_their_mean_size": 6.5}, "CCSD(T) against ωB97M-V": {"on_each_member's_sign": {"agree": 5, "disagree": 0}, "on_each_pair's_order": {"agree": 10, "disagree": 0}, "mean_difference": 0.064, "mean_absolute_difference_as_percent_of_the_mean_size": 3.6, "mean_absolute_difference_in_changes_between_members_as_percent_of_their_mean_size": 3.5}}}, {"quantity": "the threshold at 0 K of dissociative ionisation, in eV", "methods_and_checks": ["A threshold is the least energy that an electron has to bring for the parts at rest, with no barrier or resonance calculated, and a negative one means that the step gives out energy. Single points in PySCF, in a triple-zeta basis with diffuse functions (quadruple zeta for CCSD(T)), on ωB97X-D3(BJ) structures, with a shared spin–orbit shift and, unless the value is vertical, zero-point energy. A member may never have been made. Each ion has the lowest form that any start reached. Other isomers weren't searched for, and may lie lower. The check that follows covers only the members that are marked as within it. On 16 measured thresholds of dissociative ionisation (of halomethanes, three hydrides and three carbonyls), ωB97M-V is off by a mean of 0.25 eV (2.1%), which passes the limit of 3% that was set beforehand, as do its trends."], "members": [{"member": "e⁻ + AlH3(C2H4) → AlH2(C2H4)⁺ + H + 2 e⁻ (X = H)", "ωB97M-V": 9.61, "PBE0-D3(BJ)": 9.54, "r²SCAN-D4": 9.63, "B2GP-PLYP-D3(BJ)": 9.55, "CCSD(T)": 9.68}, {"member": "e⁻ + AlMe3(C2H4) → AlMe2(C2H4)⁺ + CH3 + 2 e⁻ (X = Me)", "ωB97M-V": 8.92, "PBE0-D3(BJ)": 8.84, "r²SCAN-D4": 8.76, "B2GP-PLYP-D3(BJ)": 8.84, "CCSD(T)": 8.97}, {"member": "e⁻ + AlF3(C2H4) → AlF2(C2H4)⁺ + F + 2 e⁻ (X = F)", "ωB97M-V": 13.59, "PBE0-D3(BJ)": 13.47, "r²SCAN-D4": 13.63, "B2GP-PLYP-D3(BJ)": 13.61, "CCSD(T)": 13.7}, {"member": "e⁻ + AlCl3(C2H4) → AlCl2(C2H4)⁺ + Cl + 2 e⁻ (X = Cl)", "ωB97M-V": 11.58, "PBE0-D3(BJ)": 11.55, "r²SCAN-D4": 11.6, "B2GP-PLYP-D3(BJ)": 11.54, "CCSD(T)": 11.6}, {"member": "e⁻ + AlBr3(C2H4) → AlBr2(C2H4)⁺ + Br + 2 e⁻ (X = Br)", "ωB97M-V": 10.66, "PBE0-D3(BJ)": 10.72, "r²SCAN-D4": 10.76, "B2GP-PLYP-D3(BJ)": 10.69, "CCSD(T)": 10.72}], "agreement": {"margin": 0.05, "all methods": {"on_each_member's_sign": {"agree": 5, "disagree": 0}, "on_each_pair's_order": {"agree": 10, "disagree": 0}}, "PBE0-D3(BJ) against ωB97M-V": {"on_each_member's_sign": {"agree": 5, "disagree": 0}, "on_each_pair's_order": {"agree": 10, "disagree": 0}, "mean_difference": -0.048, "mean_absolute_difference_as_percent_of_the_mean_size": 0.7, "mean_absolute_difference_in_changes_between_members_as_percent_of_their_mean_size": 3.6}, "r²SCAN-D4 against ωB97M-V": {"on_each_member's_sign": {"agree": 5, "disagree": 0}, "on_each_pair's_order": {"agree": 10, "disagree": 0}, "mean_difference": 0.004, "mean_absolute_difference_as_percent_of_the_mean_size": 0.6, "mean_absolute_difference_in_changes_between_members_as_percent_of_their_mean_size": 4.8}, "B2GP-PLYP-D3(BJ) against ωB97M-V": {"on_each_member's_sign": {"agree": 5, "disagree": 0}, "on_each_pair's_order": {"agree": 10, "disagree": 0}, "mean_difference": -0.026, "mean_absolute_difference_as_percent_of_the_mean_size": 0.4, "mean_absolute_difference_in_changes_between_members_as_percent_of_their_mean_size": 2.7}, "CCSD(T) against ωB97M-V": {"on_each_member's_sign": {"agree": 5, "disagree": 0}, "on_each_pair's_order": {"agree": 10, "disagree": 0}, "mean_difference": 0.062, "mean_absolute_difference_as_percent_of_the_mean_size": 0.6, "mean_absolute_difference_in_changes_between_members_as_percent_of_their_mean_size": 1.8}}}, {"quantity": "the threshold at 0 K of dissociative attachment, with the electron on what remains, in eV", "methods_and_checks": ["A threshold is the least energy that an electron has to bring for the parts at rest, with no barrier or resonance calculated, and a negative one means that the step gives out energy. Single points in PySCF, in a triple-zeta basis with diffuse functions (quadruple zeta for CCSD(T)), on ωB97X-D3(BJ) structures, with a shared spin–orbit shift and, unless the value is vertical, zero-point energy. A member may never have been made. Each ion has the lowest form that any start reached. Other isomers weren't searched for, and may lie lower. Thresholds of attachment aren't checked against measurements."], "members": [{"member": "e⁻ + AlH3(C2H4) → AlH2(C2H4)⁻ + H (X = H)", "ωB97M-V": 1.4, "PBE0-D3(BJ)": 1.26, "r²SCAN-D4": 1.28, "B2GP-PLYP-D3(BJ)": 1.42, "CCSD(T)": 1.38}, {"member": "e⁻ + AlMe3(C2H4) → AlMe2(C2H4)⁻ + CH3 (X = Me)", "ωB97M-V": 1.46, "PBE0-D3(BJ)": 1.35, "r²SCAN-D4": 1.2, "B2GP-PLYP-D3(BJ)": 1.43, "CCSD(T)": 1.37}, {"member": "e⁻ + AlF3(C2H4) → AlF2(C2H4)⁻ + F (X = F)", "ωB97M-V": 4.41, "PBE0-D3(BJ)": 4.23, "r²SCAN-D4": 4.41, "B2GP-PLYP-D3(BJ)": 4.49, "CCSD(T)": 4.48}, {"member": "e⁻ + AlCl3(C2H4) → AlCl2(C2H4)⁻ + Cl (X = Cl)", "ωB97M-V": 2.34, "PBE0-D3(BJ)": 2.26, "r²SCAN-D4": 2.31, "B2GP-PLYP-D3(BJ)": 2.35, "CCSD(T)": 2.29}, {"member": "e⁻ + AlBr3(C2H4) → AlBr2(C2H4)⁻ + Br (X = Br)", "ωB97M-V": 1.43, "PBE0-D3(BJ)": 1.47, "r²SCAN-D4": 1.5, "B2GP-PLYP-D3(BJ)": 1.54, "CCSD(T)": 1.42}], "agreement": {"margin": 0.05, "all methods": {"on_each_member's_sign": {"agree": 5, "disagree": 0}, "on_each_pair's_order": {"agree": 7, "disagree": 1, "too_close_to_tell": 2}}, "PBE0-D3(BJ) against ωB97M-V": {"on_each_member's_sign": {"agree": 5, "disagree": 0}, "on_each_pair's_order": {"agree": 8, "disagree": 0, "too_close_to_tell": 2}, "mean_difference": -0.094, "mean_absolute_difference_as_percent_of_the_mean_size": 5.0, "mean_absolute_difference_in_changes_between_members_as_percent_of_their_mean_size": 7.2}, "r²SCAN-D4 against ωB97M-V": {"on_each_member's_sign": {"agree": 5, "disagree": 0}, "on_each_pair's_order": {"agree": 7, "disagree": 1, "too_close_to_tell": 2}, "mean_difference": -0.068, "mean_absolute_difference_as_percent_of_the_mean_size": 4.3, "mean_absolute_difference_in_changes_between_members_as_percent_of_their_mean_size": 11.3}, "B2GP-PLYP-D3(BJ) against ωB97M-V": {"on_each_member's_sign": {"agree": 5, "disagree": 0}, "on_each_pair's_order": {"agree": 7, "disagree": 0, "too_close_to_tell": 3}, "mean_difference": 0.038, "mean_absolute_difference_as_percent_of_the_mean_size": 2.3, "mean_absolute_difference_in_changes_between_members_as_percent_of_their_mean_size": 5.1}, "CCSD(T) against ωB97M-V": {"on_each_member's_sign": {"agree": 5, "disagree": 0}, "on_each_pair's_order": {"agree": 7, "disagree": 0, "too_close_to_tell": 3}, "mean_difference": -0.02, "mean_absolute_difference_as_percent_of_the_mean_size": 2.2, "mean_absolute_difference_in_changes_between_members_as_percent_of_their_mean_size": 5.2}}}]}